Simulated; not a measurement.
{"formula": "PtS", "space_group": "P4_2/mmc", "property": "relaxed structure and ground state", "method": {"name": "optB88-vdW", "program": "VASP 6.6.1", "in_general": "The crystal is relaxed with density functional theory in VASP, a plane-wave PAW code, using optB88-vdW, a nonlocal van der Waals functional, with spin. DFT starts from a learned potential's guess (PET-MAD or PET-OMat) where that lies near the starting structure, and from the starting structure too where the guess goes far. A few collinear magnetic orders are tried wherever a moment survives, and the relaxation keeps the starting symmetry unless such an order lowers it. All this is at 0 K, for perfectly ordered crystals, without zero-point energy, spin–orbit coupling or a Hubbard U. VASP gives the energies, forces and stresses, and our own optimiser moves the atoms and the cell, with the stress corrected for the finite cutoff."}, "values": {"volume_Å3_per_atom": 19.11, "density_g_per_cm3": 9.87, "formation_energy_eV_per_atom": -0.449, "band_gap_eV": 0.34, "least_direct_gap_eV": 0.34, "magnetic_order": "none"}, "structure": {"cell": {"a": 3.519, "c": 6.172}, "sites": [["Pt", "2c", 0, 0.5, 0], ["S", "2e", 0, 0, 0.25]], "relaxed_in": "optB88-vdW", "starting_structure": "a measured one from the Crystallography Open Database", "before_relaxation": {"space_group": "P4_2/mmc", "cell": {"a": 3.47, "c": 6.1}, "sites": [["Pt", "2c", 0, 0.5, 0], ["S", "2e", 0, 0, 0.25]]}}, "measured": ["Measured at an unlisted temperature: a = 3.470 Å and c = 6.100 Å (Bannister, Mineralogical Magazine and Journal of the Mineralogical Society, 1932; COD 1011334). Cells that old were often given in kX units, and so may be 0.2% too short. The relaxed volume is 4.1% larger."], "notes_on_the_results": {"notes": ["Relaxed PtS: space group P4_2/mmc, 4 atoms in the primitive cell, 19.11 Å³ per atom, 9.87 g/cm³", "Neighbours: Pt has 4 S at 2.34 Å [PtS₄ square, angles 82 to 98°]. S has 4 Pt at 2.34 Å. The shortest Pt–Pt distance is 3.52 Å.", "Formation energy: −0.449 eV per atom, from fcc Pt (space group Fm-3m) and orthorhombic S₈ (space group Fddd).", "Magnetism: no moments survive from a start with parallel spins.", "Band gap (optB88-vdW): 0.34 eV, direct, at M."]}, "run_times": {"this_calculation": ["VASP, optB88-vdW single point, 3 runs (4 atoms): from 28 s (288 k-points) to 33 s (75 k-points, spin-polarised, light settings) on 16 vCPUs, summing to 89 s.", "The learned potential PET-OMat, finite-difference Hessian to precondition DFT's relaxation (4 atoms): 13 s on 4 vCPUs (AMD EPYC).", "VASP, optB88-vdW relaxation (4 atoms, 128 k-points, 3 steps): 47 s on 16 vCPUs (AMD EPYC).", "VASP, optB88-vdW single point with band energies (4 atoms, 294 k-points, bands at 165 k-points): 40 s on 16 vCPUs (Intel Xeon).", "Together these used 48 vCPU-minutes."]}}